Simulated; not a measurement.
{"formula": "Na5LiCo2(CO3)2(PO4)2", "space_group": "P1", "property": "magnetic ground state among collinear orders", "method": {"name": "r²SCAN+U (U = 2.3 eV on Co)", "program": "dft", "known_error": "On oxides and halides with a U in our tests, it told rightly whether a magnet has a net moment or is an antiferromagnet in 158 of 184, missed measured ordered moments by 0.3 μB on average, and gave an order to 10 of 11 that really have none. Its competing phases and elements may have used any of our builds. Put on one zero, their energies agreed within 0.13 meV per atom in nine of ten, but about one magnetic run in fifty ended in another state."}, "notes": ["The moments are spins alone, and a site's is that within a sphere whose radius is about 0.4 of its atom's shortest bond.", "A label such as Co1 counts that element's sites, in the structure's order.", "In our tests on oxides, the gap in r²SCAN with a U missed measured ones by 0.5 eV on average, and was about as often too wide as too narrow."], "caution": "Some of these results are doubtful; see the notes after them.", "structure": {"cell": {"a": 5.077, "b": 6.563, "c": 8.8, "alpha": 91.33, "beta": 90.53, "gamma": 89.77}, "sites": [["Na", "1a", 0, 0, 0], ["Na", "1a", 0.0031, 0.5049, -0.0021], ["Na", "1a", 0.4974, -0.0003, 0.5212], ["Na", "1a", 0.5155, 0.7441, 0.1806], ["Na", "1a", 0.9913, 0.2665, 0.3446], ["Li", "1a", 0.5356, 0.477, 0.5524], ["Co", "1a", 0.5309, 0.2531, 0.9097], ["Co", "1a", 0.9658, 0.7483, 0.6126], ["C", "1a", 0.0245, 0.7485, 0.3223], ["C", "1a", 0.4856, 0.2615, 0.2052], ["P", "1a", 0.0454, 0.2537, 0.6732], ["P", "1a", 0.4482, 0.7467, 0.842], ["O", "1a", 0.0416, 0.7587, 0.1772], ["O", "1a", 0.1454, 0.7421, 0.8198], ["O", "1a", 0.2315, 0.7296, 0.4062], ["O", "1a", 0.2751, 0.2634, 0.1218], ["O", "1a", 0.348, 0.2788, 0.6945], ["O", "1a", 0.4741, 0.266, 0.3506], ["O", "1a", 0.5227, 0.9416, 0.9344], ["O", "1a", 0.5324, 0.5671, 0.9423], ["O", "1a", 0.577, 0.7361, 0.6849], ["O", "1a", 0.7096, 0.2544, 0.1365], ["O", "1a", 0.7971, 0.7558, 0.3863], ["O", "1a", 0.9166, 0.244, 0.8297], ["O", "1a", 0.9307, 0.4314, 0.5814], ["O", "1a", 0.9915, 0.0594, 0.576]], "relaxed_in": "r²SCAN+U (U = 2.3 eV on Co)", "starting_structure": "a calculated one from the Materials Project"}, "values": {"magnetic_order": "antiferromagnetic", "kind_of_order_is_decided_in_this_method": true, "net_moment_μB_per_formula_unit": 0.0, "site_moments_μB": {"Co1": [2.62, -2.62], "Co2": [2.61, -2.61]}, "list_of_orders": [{"order": "the ground state's order (spins opposed in none of the Co1–Co2 pairs at 4.73 Å, all at 4.78 Å, all at 5.06 Å, none at 5.08 Å and all at 7.25 Å)", "energy_meV_per_magnetic_atom": -2.9}, {"order": "spins opposed in none of the Co1–Co2 pairs at 4.73 Å, all at 4.78 Å, all at 5.06 Å, none at 5.08 Å and none at 7.25 Å", "energy_meV_per_magnetic_atom": -2.9}, {"order": "spins opposed in all of the Co1–Co2 pairs at 4.73 Å, none at 4.78 Å, all at 5.06 Å, none at 5.08 Å and none at 7.25 Å", "energy_meV_per_magnetic_atom": -2.7}, {"order": "spins opposed in all of the Co1–Co2 pairs at 4.73 Å, none at 4.78 Å, all at 5.06 Å, none at 5.08 Å and all at 7.25 Å", "energy_meV_per_magnetic_atom": -2.7}, {"order": "parallel spins", "energy_meV_per_magnetic_atom": 0}]}, "ground_state": {"method": "r²SCAN+U", "program": "dft", "energy_above_hull_meV_per_atom": 12}, "notes_on_the_results": {"notes": ["By their coarse meshes of k-points, the list's energies can be several meV off.", "Spins are parallel out to 4.73 Å, and opposed in all of the Co1–Co2 pairs at 4.78 Å and in all at 5.06 Å. The spins form alternating (110) layers, 4.0 Å apart.", "This is the lowest state found from 17 collinear starts. The list's distances and energies, per Co, are from rougher runs with fewer k-points, on the structure relaxed from parallel spins. With the full k-points, and relaxed only where that promised a gain, this state lies 2.9 meV per Co below parallel spins. Relaxing this order promised next to no gain, so its structure is the one to which the parallel start relaxed. The list leaves out further states, from −2.6 up.", "The electrons with a U may settle in several states, and this is the lowest that a search found in this cell."]}}